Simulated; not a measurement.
{"formula": "Ca3Au3Ga", "space_group": "C2/m", "property": "Mössbauer parameters", "of": {"nucleus": "197Au"}, "method": {"name": "r²SCAN", "program": "dft", "known_error": "Those of linear gold(I) were 11 to 38% too small, and those of square-planar gold(III) up to 1.9 mm/s off, most of all where the measured one is near zero."}, "notes": ["Spin–orbit coupling is left out, which can move the gradients at and beside Au. In our tests it moved some heavy elements' by next to nothing, and Bi's in Bi₂Se₃ by over half.", "The line was fitted to shifts from −1.47 to +2.45 mm/s, so one outside that range may be further off."], "caution": "The crystal's structure or ground state is in some doubt; see the notes after the results.", "values": {"sites": {"Au1": {"isomer_shift_mm_per_s": null, "quadrupole_splitting_mm_per_s": 1.49, "Vzz_1e21_V_per_m2": 14.1, "asymmetry": 0.04, "Vzz_axis": "towards a neighbouring Ga"}, "Au2": {"isomer_shift_mm_per_s": null, "quadrupole_splitting_mm_per_s": 1.55, "Vzz_1e21_V_per_m2": 14.1, "asymmetry": 0.42, "Vzz_axis": "along b"}, "Au3": {"isomer_shift_mm_per_s": null, "quadrupole_splitting_mm_per_s": -2.13, "Vzz_1e21_V_per_m2": -19.1, "asymmetry": 0.56, "Vzz_axis": "at 13° to its shortest bond (to Ga)"}}}, "structure": {"cell": {"a": 11.048, "b": 4.293, "c": 15.012, "beta": 109.81}, "sites": [["Ca", "4i", 0.0251, 0, 0.386], ["Ca", "4i", 0.1059, 0, 0.9218], ["Ca", "4i", 0.2436, 0, 0.2314], ["Au", "4i", 0.3621, 0, 0.4538], ["Au", "4i", 0.3844, 0, 0.9218], ["Au", "4i", 0.4699, 0, 0.7626], ["Ga", "4i", 0.2652, 0, 0.6015]], "relaxed_in": "r²SCAN", "starting_structure": "a calculated one from the Alexandria database"}, "ground_state": {"method": "r²SCAN", "program": "dft", "energy_above_hull_meV_per_atom": 42, "magnetic_order": "none"}, "notes_on_the_results": {"notes": ["The parameters are for atoms at rest. Velocities are for the γ ray of 77.3 keV. The splitting has the sign of eQVzz, for the ground level's tabulated quadrupole moment Q of +547 mb (Stone, IAEA, INDC(NDS)-0833, 2021). A site's number counts its element's sites in the structure's order.", "At Au1 the isomer shift comes out as +5.06 mm/s.", "At Au2 the isomer shift comes out as +6.33 mm/s.", "At Au3 the isomer shift comes out as +6.08 mm/s.", "By Löwdin's projections in the DFT code, Au1's d orbitals hold 9.60 electrons, and dxy + dx²−y² − (dxz + dyz)/2 − dz² is −0.02, with z along the axis of Vzz; Au2's d orbitals hold 9.72 electrons, and dxy + dx²−y² − (dxz + dyz)/2 − dz² is 0.00, with z along the axis of Vzz; Au3's d orbitals hold 9.69 electrons, and dxy + dx²−y² − (dxz + dyz)/2 − dz² is +0.03, with z along the axis of Vzz. These counts move charge from anions to cations, so they compare only between sites with like neighbours, and to about 0.03 electron. A positive imbalance makes Vzz more positive, but uneven p orbitals, which aren't counted, often outweigh it.", "The isomer shift is against a source in Pt, from the density at the nucleus by a straight line that is fitted to the measured shifts of 12 sites. It misses those by nearly a fifth of their range, so the shift isn't given as a value.", "The remaining notes are on the crystal's structure and ground state.", "Another structure of this formula, one built by analogy with a form of Ca₃Au₃In, in space group Pnma, lies 9 meV per atom below the crystal."]}, "run_times": {"this_property": ["r²SCAN single point with electric field gradients (14 atoms, 720 k-points): 50 s on 16 vCPUs (Intel Xeon).", "r²SCAN single point with electric field gradients on a coarser k-mesh as a check (14 atoms, 288 k-points): 1.9 min on 4 vCPUs (Intel Xeon).", "r²SCAN single point (14 atoms, 288 k-points): 23 s on 16 vCPUs (Intel Xeon).", "Together these used 27 vCPU-minutes."]}}